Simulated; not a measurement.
{"formula": "Ni3Pt2", "space_group": "Pm", "property": "magnetocrystalline anisotropy and orbital moments", "method": {"name": "r²SCAN with spin–orbit coupling, in the projected form, by second variation, summed by tetrahedra, without the spins' canting", "program": "dft", "known_error": "On 20 ferromagnetic metals in our tests, given their measured structures and orders, it had the measured easy direction for 16 and the anisotropy constant within a factor of two for 10, but another order can reverse its sign. r²SCAN has no unique form for spins that can tilt. On 60 random magnets with small cells, in the DFT code but with smearing, older PAW data and coarser k-meshes, the spin–orbit part in its multicollinear form, which we trust less, differed from the projected form's by a median of 21%, and had the other sign for 6."}, "notes": ["The anisotropy field is 2K/M, the magnetic hardness is √(K/μ₀M²), and the bound on the energy product is for a coercivity as large as that field.", "With so heavy an element, second variation can be a third off a self-consistent result.", "The anisotropy is for 0 K, and includes the dipolar energy. We haven't tested the orbital moments against measurements.", "An element's sites are numbered as they come in the structure.", "The remaining notes are on the crystal's structure and ground state.", "r²SCAN can give a metal moments that are too large, or that the real one lacks, and can choose the wrong order."], "values": {"anisotropy_constant_MJ_per_m3": 1.24, "anisotropy_energy_meV_per_magnetic_atom": 0.16, "easy_axis": "[0.87 0 1]", "hard_axis": "b", "direction_is_clear_of_the_k_point_error": true, "anisotropy_field_T": 5.3, "magnetic_hardness_parameter": 2.12, "bound_on_the_energy_product_kJ_per_m3": 69, "spin_magnetisation_T": 0.59, "orbital_moments_μB": {"spins along [0.87 0 1]": {"Ni1": 0.04, "Ni2": 0.017, "Ni3": 0.043, "Ni4": 0.037, "Ni5": 0.037, "Ni6": 0.058, "Pt1": 0.053, "Pt2": 0.078, "Pt3": 0.074, "Pt4": 0.073}, "spins along [1 0 −0.46]": {"Ni1": 0.042, "Ni2": 0.052, "Ni3": 0.055, "Ni4": 0.024, "Ni5": 0.041, "Ni6": 0.046, "Pt1": 0.036, "Pt2": 0.077, "Pt3": 0.066, "Pt4": 0.065}}}, "structure": {"cell": {"a": 6.352, "b": 2.677, "c": 7.752, "beta": 104.13}, "sites": [["Ni", "1a", 0, 0, 0], ["Ni", "1a", 0.1817, 0, 0.6006], ["Ni", "1a", 0.3744, 0, 0.1835], ["Ni", "1a", 0.5627, 0, 0.7862], ["Ni", "1b", 0.0916, 0.5, 0.2758], ["Ni", "1b", 0.2815, 0.5, 0.8949], ["Pt", "1a", 0.7987, 0, 0.3882], ["Pt", "1b", 0.4622, 0.5, 0.4903], ["Pt", "1b", 0.6766, 0.5, 0.0732], ["Pt", "1b", 0.8905, 0.5, 0.7105]], "relaxed_in": "r²SCAN", "starting_structure": "a calculated one from the Alexandria database"}, "ground_state": {"method": "r²SCAN", "program": "dft", "energy_above_hull_meV_per_atom": 35, "magnetic_order": "ferromagnetic"}, "notes_on_the_results": {"notes": ["Spin–orbit coupling is added to the collinear state by second variation. In r²SCAN the spin moments within atomic spheres are Ni1 0.95, Ni2 1.04, Ni3 0.95, Ni4 0.96, Ni5 0.90, Ni6 1.02, Pt1 0.20, Pt2 0.33, Pt3 0.30, Pt4 0.29 μB. The magnetic atoms are taken to be those of Ni1, Ni2, Ni3, Ni4, Ni5 and Ni6.", "The easiest direction is [0.87 0 1]. Spins along [1 0 −0.46] cost 0.165 meV per magnetic atom more, and along b, the hardest, 0.396. The barrier between the first two is K = 1.24 MJ/m³, to within about 0.18 from the k-points and how they are summed.", "In meV per magnetic atom, the energy along [1 0 −0.46] less that along [0.87 0 1] is made of +0.171 from spin–orbit coupling in second variation with smearing, −0.006 from removing the smearing and +0.000 from the dipolar fields between the atoms (without a sample's shape). Half the change in each element's spin–orbit energy is Ni −0.002, Pt +0.169. That splits what two elements cause together equally between them, and would add up to the first part if second order were exact.", "Orbital moments are means over a site's atoms, projected on orthogonalised (Löwdin) atomic orbitals, in second variation, and positive where parallel to the atom's spin.", "The dipolar part is summed over the spin density of the run without spin–orbit coupling. It leaves out each atom's field on itself, taking an atom to be all the points that lie nearest to it.", "In its projected form, r²SCAN sees the spin density only along the direction that is being tested, so a tilt of the spins away from that direction has no exchange field. Symmetry lets the spins cant when they lie along some of these directions. The projected form leaves out the energy of that canting, which can exceed the whole anisotropy, and reverse its sign.", "The finest k-mesh has 8,640 points. The directions' energies are summed on it by tetrahedra, which have no smearing but converge more slowly with the k-mesh. The density, the spin and orbital moments and the elements' shares have a Gaussian smearing of 0.1 eV. The PAW data and the cutoff, of 627 eV, are the defaults of the DFT code."]}, "run_times": {"this_property": ["r²SCAN single point (10 atoms, 320 k-points, spin-polarised): 87 s on 8 vCPUs (Intel Xeon).", "NumPy and SciPy, dipolar sum over the spin density: 4 s on 8 vCPUs (Intel Xeon).", "r²SCAN single point with force-theorem magnetic anisotropy, continued from the converged state, 2 runs (10 atoms, 320 k-points, spin-polarised): 11 min (2,560-point k-mesh for the non-self-consistent bands) and 26 min (8,640-point k-mesh for the non-self-consistent bands) on 8 vCPUs (Intel Xeon).", "Together these used 5.1 vCPU-hours."]}}